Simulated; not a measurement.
{"formula": "CoRh3Zn2", "space_group": "P4/mmm", "property": "magnetic ground state among collinear orders", "method": {"name": "r²SCAN", "program": "dft", "known_error": "On metals of V to Ni other than oxides and halides in our tests, it told rightly whether a magnet has a net moment or is an antiferromagnet in 82 of 96, made strong magnets' net moments 14% too large on average, and gave moments to 13 of 22 that have no magnetic order. Its competing phases and elements may have used any of our builds. Put on one zero, their energies agreed within 0.13 meV per atom in nine of ten, but about one magnetic run in fifty ended in another state."}, "notes": ["The moments are spins alone, and a site's is that within a sphere whose radius is about 0.4 of its atom's shortest bond.", "A label such as Rh1 counts that element's sites, in the structure's order.", "Moments that are too large can reverse the polarisation's sign, as they do in iron.", "r²SCAN puts the magnetic metals Cr, Fe and Co too low in energy beside many of their compounds, so one that has been made can seem unstable, most of all where that element is among its competing phases.", "In our tests r²SCAN made most magnetic metals' net moments too large, a few by over half. A weak moment can be several times too large, and even a large one may not be real."], "caution": "Some of these results are doubtful; see the notes after them.", "structure": {"cell": {"a": 2.979, "c": 8.945}, "sites": [["Co", "1a", 0, 0, 0], ["Rh", "1d", 0.5, 0.5, 0.5], ["Rh", "2h", 0.5, 0.5, 0.1614], ["Zn", "2g", 0, 0, 0.3344]], "relaxed_in": "r²SCAN", "starting_structure": "a calculated one from the Alexandria database"}, "values": {"magnetic_order": "ferromagnetic", "kind_of_order_is_decided_in_this_method": true, "net_moment_μB_per_formula_unit": 4.08, "magnetisation_T": 0.6, "site_moments_μB": {"Co": 2.47, "Rh1": 0.18, "Rh2": 0.79}, "spin_polarisation_at_fermi_level_percent": -36, "list_of_orders": [{"order": "parallel spins", "energy_meV_per_magnetic_atom": 0}, {"order": "spins opposed in none of the Co–Co pairs at 2.98 Å and half at 8.94 Å", "energy_meV_per_magnetic_atom": 6.3}, {"order": "spins opposed in none of the Co–Co pairs at 2.98 Å and all at 8.94 Å", "energy_meV_per_magnetic_atom": 20}, {"order": "spins opposed in all of the Co–Co pairs at 2.98 Å and none at 8.94 Å", "energy_meV_per_magnetic_atom": 188}]}, "ground_state": {"method": "r²SCAN", "program": "dft", "energy_above_hull_meV_per_atom": 8}, "notes_on_the_results": {"notes": ["By their coarse meshes of k-points, the list's energies can be several meV off.", "The polarisation is averaged over about 0.1 eV, and is negative since it favours the minority spin.", "This is the lowest state found from ten collinear starts. The list's distances and energies, per Co, are from rougher runs with fewer k-points, on the structure relaxed from parallel spins. With the two compared states relaxed and with the full k-points, the best other state of short period (spins opposed in none of the pairs at 2.98 Å and all at 8.94 Å) lies 19.6 meV per Co higher. An order that turns over less often, as with two layers up and two down, or unevenly, as with one spin in four, lies closer to parallel spins, at +8.6 meV per Co with the full k-points, but isn't counted as the best other state. The list leaves out further states, from +198 up.", "The ground state leaves out spin–orbit coupling, which is strong on Rh, and can change or remove the moments, and with them the order and any gap."]}}